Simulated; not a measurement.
{"formula": "CaCr3O(PO4)3", "space_group": "P2_1/m", "property": "effective masses", "method": {"name": "r²SCAN+U without spin–orbit coupling or phonons, as the bare bands' conductivity masses, averaged over each edge's carriers at 300 K", "program": "The DFT code and BoltzTraP2 26.3.1"}, "notes": ["A carrier's mass is the harmonic mean over directions.", "The distance to the next band is the least at one k-point, among the states within 0.1 eV of the edge.", "A density-of-states mass is that of one band with both spins which would hold as many carriers.", "The moments are held in their order, which a real crystal may have lost at 300 K. Another order, even of nearly the same energy, can halve or double a heavy mass.", "Values are capped at 50 mₑ. A heavier mass is only rough, and the interpolation's noise can make it far too light.", "These masses can depend strongly on the U, and with the same U two codes differed by a quarter in one of our tests. Real carriers in such a crystal may hop as small polarons, which are left out.", "Coordinates of k are in the reciprocal axes of the conventional cell.", "The remaining notes are on the crystal's structure and ground state.", "In our tests on oxides, the gap in r²SCAN with a U missed measured ones by 0.5 eV on average, and was about as often too wide as too narrow.", "r²SCAN+U can choose the wrong magnetic order, or give one to a crystal that really has none."], "caution": "Some of these results are doubtful; see the notes after them.", "structure": {"cell": {"a": 7.403, "b": 6.284, "c": 10.218, "beta": 100.57}, "sites": [["Ca", "2e", 0.333, 0.25, 0.8008], ["Cr", "2a", 0, 0, 0], ["Cr", "2e", 0.3595, 0.25, 0.1991], ["Cr", "2e", 0.7713, 0.25, 0.4394], ["P", "2e", 0.2095, 0.25, 0.4829], ["P", "2e", 0.6851, 0.25, 0.1114], ["P", "2e", 0.7397, 0.25, 0.7645], ["O", "2e", 0.0125, 0.25, 0.404], ["O", "2e", 0.1201, 0.25, 0.098], ["O", "2e", 0.3439, 0.25, 0.387], ["O", "2e", 0.4878, 0.25, 0.0327], ["O", "2e", 0.6442, 0.25, 0.2556], ["O", "2e", 0.8008, 0.25, 0.6314], ["O", "2e", 0.9182, 0.25, 0.8746], ["O", "4f", 0.2097, 0.5461, 0.9069], ["O", "4f", 0.248, 0.0599, 0.5805], ["O", "4f", 0.3807, 0.5613, 0.2111]], "relaxed_in": "r²SCAN+U (U = 1 eV on Cr)", "starting_structure": "a calculated one from the Materials Project"}, "values": {"electron_mass_mₑ": 3.4, "electron_masses_by_direction_mₑ": {"along a": 1.4, "along b": 7.8, "normal to the ab plane": "over 50"}, "electron_density_of_states_mass_mₑ": 4.6, "effective_density_of_conduction_states_at_300_K_per_cm3": 2.5e+20, "conduction_bottom_at": "zone-boundary point k = (0, 0, 0.5)", "distance_to_the_next_conduction_band_of_its_spin_eV": 0.59, "distance_to_the_conduction_bottom_of_the_other_spin_eV": 0.0, "hole_mass_mₑ": 9.6, "hole_masses_by_direction_mₑ": {"along b": 3.2, "at 4° from [101]": "over 50", "at 14° from [10−1]": "over 50"}, "hole_density_of_states_mass_mₑ": 7.5, "effective_density_of_valence_states_at_300_K_per_cm3": 5.2e+20, "valence_top_at": "zone-boundary point k = (0.5, 0, 0)", "distance_to_the_next_valence_band_of_its_spin_eV": 0.8, "distance_to_the_valence_top_of_the_other_spin_eV": 0.57}, "ground_state": {"method": "r²SCAN+U", "program": "dft", "energy_above_hull_meV_per_atom": 21, "magnetic_order": "ferrimagnetic", "kind_of_order_is_decided_in_this_method": false}, "notes_on_the_results": {"notes": ["Electrons, whose edge lies at the zone-boundary point k = (0, 0, 0.5): 1.35 mₑ along a, 7.85 along b and 4200 normal to the ab plane, with a harmonic mean of 3.45. Their density-of-states mass, that of one band with both spins which would hold as many carriers as all their valleys do, is 4.65 mₑ. At the edge's own wavevector, the next band of its spin lies 0.90 eV higher. Among the states within 0.1 eV of the edge, that vertical distance falls to about 0.59 eV. The other spin's edge lies at about the same level.", "The valence band comes within 0.02 eV of its top at the zone-boundary point k = (0, 0, 0.5) too.", "Holes, whose edge lies at the zone-boundary point k = (0.5, 0, 0): 3.20 mₑ along b, 4900 at 4° from [101] and 22000 at 14° from [10−1], with a harmonic mean of 9.59. Their band comes within 0.02 eV of that edge at the zone-boundary point k = (0, 0, 0.5), where the gap counts as direct. Their density-of-states mass, that of one band with both spins which would hold as many carriers as all their valleys do, is 7.54 mₑ. At the edge's own wavevector, the next band of its spin lies 0.86 eV lower. Among the states within 0.1 eV of the edge, that vertical distance falls to about 0.80 eV. The other spin's edge lies about 0.57 eV lower.", "The gap of these bands, 1.43 eV, is well under HSE06's, 2.97, but HSE06 can overstate the gaps of such compounds, so either may be the nearer.", "The remaining notes are on the crystal's structure and ground state.", "The magnetic order is undecided, since the lowest states are too close to rank with confidence.", "The gap depends on the order: in r²SCAN+U and on the same k-points, another state, with opposed spins and no net moment, has a gap that is 0.51 eV wider."], "on_the_method": {"known_error": "We have no test on magnets or on bands as narrow as its electrons' and holes', whose masses depend strongly on the functional and the U, and whose real carriers often hop as small polarons."}}, "run_times": {"this_property": ["r²SCAN+U single point with band energies, 5 runs (40 atoms, 96 k-points, spin-polarised): from 91 s (bands at 39 k-points) to 15 min (bands at 320 k-points) on 16 vCPUs, summing to 32 min.", "BoltzTraP2, band interpolation and Boltzmann transport (40 atoms, 3 bands, 482 irreducible k-points): 3 s on 4 vCPUs (AMD EPYC).", "Together these used 8.6 vCPU-hours."]}}